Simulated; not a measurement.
{"formula": "AuAsO4", "space_group": "Cc", "property": "relaxed structure and formation energy", "method": {"name": "r²SCAN+rVV10", "program": "our DFT code", "known_error": "On layered crystals in our tests, it missed measured formation enthalpies by 0.08 eV per atom and volumes by 1.9% on average. Its competing phases and elements may have used any of our builds. Put on one zero, their energies agreed within 0.13 meV per atom in nine of ten, but about one magnetic run in fifty ended in another state."}, "notes": ["A learned potential took the relaxation's first steps, and DFT finished it. No distortion of lower symmetry was looked for, except any that an order of spins or orbitals brings, so the crystal may be unstable against one.", "The values with spin–orbit coupling rest on a further run, with no atom moved. All the others leave it out. In our tests on six compounds, our DFT code and VASP differed by 0.01 eV per atom on average in the coupling's effect on the formation energy.", "The hull is built from a list of measured and predicted phases of these elements, in the same method. Most of those were relaxed by a learned potential and then loosely by DFT, which in a few left the potential's cell as it was.", "In our tests the cohesive energies of 22 transition metals missed by 0.4 eV per atom on average, and a compound carries its elements' errors in proportion.", "A label such as O1 counts that element's sites, in the structure's order.", "The formation energy is relative to fcc Au, grey As and O₂ molecules.", "In our tests on compounds of Rh, Ir, Pd, Pt or Au with oxygen or a halogen, the gap in r²SCAN+rVV10 was typically 30 to 50% narrower than HSE06's, which may itself be too wide."], "structure": {"cell": {"a": 5.704, "b": 10.562, "c": 6.196, "beta": 108.62}, "sites": [["Au", "4a", 0, 0.1359, 0], ["As", "4a", 0.0888, 0.3356, 0.6276], ["O", "4a", 0.1032, 0.186, 0.7331], ["O", "4a", 0.1431, 0.3192, 0.3693], ["O", "4a", 0.3508, 0.0771, 0.1499], ["O", "4a", 0.3635, 0.416, 0.7504]], "relaxed_in": "r²SCAN+rVV10", "before_relaxation": {"source": "a calculated one from the Alexandria database", "space_group": "Cc", "cell": {"a": 5.802, "b": 11.584, "c": 6.415, "beta": 107.43}, "sites": [["Au", "4a", 0, 0.1433, 0], ["As", "4a", 0.0888, 0.3329, 0.6299], ["O", "4a", 0.1104, 0.1955, 0.7435], ["O", "4a", 0.1486, 0.3115, 0.3781], ["O", "4a", 0.3461, 0.0852, 0.1416], ["O", "4a", 0.359, 0.4116, 0.7409]]}}, "values": {"formation_energy_eV_per_atom": -0.727, "energy_above_hull_meV_per_atom": 102, "cohesive_energy_eV_per_atom": 3.77, "band_gap_eV": 2.21, "gap_is_direct": false, "least_direct_gap_eV": 2.23, "density_g_per_cm3": 6.31, "volume_Å3_per_atom": 14.74, "magnetic_order": "none", "formation_energy_with_spin_orbit_eV_per_atom": -0.74, "band_gap_with_spin_orbit_eV": 2.14, "least_direct_gap_with_spin_orbit_eV": 2.17, "dimensions_of_bonding": 2, "is_polar": true, "nearest_neighbours_Å": {"As–O": 1.68, "Au–O": 1.99}, "neighbours": {"Au": "5 O (4 at 1.99 to 2.02 and 1 at 2.76 Å) [AuO₄ square, angles 77 to 98°; 1 more O at 2.91 Å]", "As": "4 O (1 at 1.68, 1 at 1.70 and 2 at 1.73 Å) [AsO₄ tetrahedron, angles 93 to 121°]", "O1": "1 As at 1.70 Å and 1 Au at 2.00 Å (As–O–Au 125°)", "O2": "1 As at 1.73 Å and 1 Au at 1.99 Å (As–O–Au 94°)", "O3": "1 As at 1.68 Å and 1 Au at 2.02 Å (As–O–Au 120°)", "O4": "1 As at 1.73 Å and 2 Au at 2.02 and 2.76 Å"}, "shortest_distances_of_other_pairs_Å": {"Au–As": 2.72}, "lowest_mixture_of_other_formulas": [{"formula": "As2O5", "space_group": "P2_12_12_1", "share_of_atoms": 0.583, "formation_energy_eV_per_atom": -1.263, "structure_is_from": "the Materials Project"}, {"formula": "Au2O3", "space_group": "Fdd2", "share_of_atoms": 0.417, "formation_energy_eV_per_atom": -0.173, "structure_is_from": "the Materials Project"}], "energy_above_that_mixture_meV_per_atom": 82}, "notes_on_the_results": {"notes": ["Through its 5 O, Au shares an edge with 1 As, and corners with 2 Au (Au–O–Au 123°) and 3 As. Through its 4 O, As shares an edge with 1 Au, and corners with 3 Au.", "The strongest bonds, judged by their lengths, form layers, and the shortest contact between those is Au–O at 2.76 Å.", "The crystal lies 102 meV per atom above another structure of this formula, one from the Materials Project in space group C2/c. That structure has a formation energy of −0.829 eV per atom and 14.5 Å³ per atom, and is listed with 12 atoms in its primitive cell. On its own mesh of k-points, that structure's gap is 2.4 eV in r²SCAN+rVV10. The Materials Project or the COD lists a sample in that space group.", "No moments survive from a start with parallel spins.", "The band gap is indirect, from the zone-boundary point k = (0.5, 0.5, −0.5) to a point near k = (0.46, 0, 0.3). The least direct gap lies at the zone-boundary point k = (0.5, 0.5, −0.5). Here k is in the reciprocal axes of the conventional cell."]}, "run_times": {"relaxation_and_ground_state": ["The learned potential PET-MAD, first guess at the structure, which DFT may not use (12 atoms): 19 s on 4 vCPUs (AMD EPYC).", "Our DFT code, r²SCAN+rVV10 single point, 2 runs (12 atoms): 16 s (36 k-points) and 18 s (60 k-points, spin-polarised) on 4 vCPUs.", "Our DFT code, r²SCAN+rVV10 relaxation, 2 runs (12 atoms): 10 s (60 k-points, 11 steps) and 12 s (240 k-points, 2 steps) on 16 vCPUs (AMD EPYC).", "Our DFT code, r²SCAN+rVV10 single point with band energies (12 atoms, 60 k-points, bands at 95 k-points): 9 s on 16 vCPUs (AMD EPYC).", "Our DFT code, r²SCAN+rVV10 single point with band energies, 2 runs (12 atoms, 60 k-points): 18 s (bands at 19 k-points) and 20 s (bands at 15 k-points) on 4 vCPUs (Intel Xeon).", "Our DFT code, r²SCAN+rVV10+SOC single point with band energies (12 atoms, 36 k-points, bands at 13 k-points): 8 s on 16 vCPUs (AMD EPYC).", "Together these used 16 vCPU-minutes."]}}